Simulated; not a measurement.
{"formula": "Cs3Cd2SnF9", "space_group": "P-3m1", "property": "Mössbauer parameters", "of": {"nucleus": "119Sn"}, "method": {"name": "r²SCAN", "program": "dft", "known_error": "In our tests its isomer shifts missed 27 measured ones by 0.12 mm/s on average, and its splittings were typically a quarter off, and too large for tin(II)."}, "notes": ["The parameters are for atoms at rest. Velocities are for the γ ray of 23.87 keV. The splitting has the sign of eQVzz, for the excited level's tabulated quadrupole moment Q of −132 mb (Stone, IAEA, INDC(NDS)-0833, 2021).", "The isomer shift is against CaSnO₃ or SnO₂, from the density at the nucleus by a straight line that is fitted to the measured shifts of 27 sites. How well it ranks similar crystals hasn't been tested.", "Spin–orbit coupling is left out, which can move the gradients at and beside Sn. In our tests it moved some heavy elements' by next to nothing, and Bi's in Bi₂Se₃ by over half.", "The remaining notes are on the crystal's structure and ground state.", "The gap of a halide in r²SCAN is typically 25 to 35% too narrow, by our tests."], "values": {"sites": {"Sn": {"isomer_shift_mm_per_s": 4.46, "quadrupole_splitting_mm_per_s": 0.03, "Vzz_1e21_V_per_m2": -0.33, "asymmetry": 0, "Vzz_axis": "along c"}}}, "structure": {"cell": {"a": 6.445, "c": 7.91}, "sites": [["Cs", "1a", 0, 0, 0], ["Cs", "2d", "1/3", "2/3", 0.3297], ["Cd", "2d", "1/3", "2/3", 0.8412], ["Sn", "1b", 0, 0, 0.5], ["F", "3e", 0.5, 0, 0], ["F", "6i", 0.1716, 0.8284, 0.6749]], "relaxed_in": "r²SCAN", "starting_structure": "a calculated one from the Alexandria database"}, "ground_state": {"method": "r²SCAN", "program": "dft", "energy_above_hull_meV_per_atom": 44, "magnetic_order": "none"}, "notes_on_the_results": {"notes": ["By Löwdin's projections, Sn's valence shell holds 1.77 s and 0.95 p electrons, of which the p orbital along the axis of Vzz holds 0.32 electrons, and the two across it 0.32 each on average. These counts move charge from anions to cations, so they compare only between sites with like neighbours, and to about 0.03 electron. In our tests an imbalance of under 0.2 electron followed the gradient poorly. In a few test crystals an s electron was worth about +3.6 mm/s of shift, and a p electron −0.4."]}, "run_times": {"this_property": ["r²SCAN single point with electric field gradients (15 atoms, 144 k-points): 19 s on 4 vCPUs (Intel Xeon).", "r²SCAN single point (15 atoms, 144 k-points): 28 s on 4 vCPUs (Intel Xeon).", "Together these used 3.1 vCPU-minutes."]}}